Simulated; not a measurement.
{"formula": "Sr2GaTcO6", "space_group": "Fm-3m", "property": "orbital make-up of the electronic states", "method": {"name": "r²SCAN, with Löwdin's projections of the states", "program": "our DFT code", "known_error": "In our tests on 61 crystals, our DFT code and VASP agreed within 0.05 eV on a centre and 1 point on a share nine times in ten, but another choice of orbitals often changes a share by 10 to 60% of itself, and typically moves a centre by 0.1 eV, or by 0.3 for an early metal's d and 0.7 for a metal's p."}, "notes": ["Our DFT code projects the states on free atoms' orbitals, made orthogonal by Löwdin's method, and our own script averages over energy, so counts and shares are approximate.", "A shell's centre is the mean energy of the middle 80% of its filled states, over all its element's atoms, and its marks are the means around their 10% and 90% points. Its count includes its share of the bonds, so a formally empty shell has one too.", "What a shell has below the lowest energy that is counted, as in the 2s bands of N, O and F, is left out, so its count can be short.", "Energies are from the Fermi level, and states are counted down to −12 eV, or −17 for Ga 4s. A shell may have gaps between its marks, so its centre is a mean and needn't be a level. Weight in a distant band can pull a mark far out, and the centre too.", "Densities of states are of both spins, and are converged to about 5%, except beside narrow peaks and in dips. Those at the Fermi level are averaged over about 0.1 eV, so beside a steep edge they take in its tail.", "The rest of the states lies in shells that aren't named, such as most elements' outer s, or in no orbital, as between the atoms. Most metals' empty p shells aren't projected on, so their neighbours' counts and shares take in part of that weight.", "The empty d shell of Sr is projected on for the shares, and not for the counts.", "The d shell of Sr is wide enough to take in part of the neighbours' states, so its weight at the Fermi level can be too high.", "The remaining notes are on the crystal's structure and ground state.", "Without a U, r²SCAN can turn an insulating oxide or halide with moments into a metal.", "r²SCAN can give a metal moments that are too large, or that the real one lacks, and can choose the wrong order."], "caution": "The crystal's structure or ground state is in some doubt; see the notes after the results.", "structure": {"cell": {"a": 7.816}, "sites": [["Sr", "8c", 0.25, 0.25, 0.25], ["Ga", "4a", 0, 0, 0], ["Tc", "4b", 0.5, 0.5, 0.5], ["O", "24e", 0.2506, 0, 0]], "relaxed_in": "r²SCAN", "starting_structure": "a calculated one from the Alexandria database"}, "values": {"filled_shells": {"Ga 4s": {"electrons_per_atom": 0.4, "centre_eV": -8.07, "lower_mark_eV": -8.6, "upper_mark_eV": -6.0}, "Ga 4p": {"electrons_per_atom": 0.7, "centre_eV": -5.68, "lower_mark_eV": -6.9, "upper_mark_eV": -3.0}, "Tc 4d": {"electrons_per_atom": 4.6, "centre_eV": -4.61, "lower_mark_eV": -7.0, "upper_mark_eV": -0.2}, "O 2p": {"electrons_per_atom": 5.1, "centre_eV": -3.74, "lower_mark_eV": -6.5, "upper_mark_eV": -2.0}}, "states_at_the_fermi_level_per_eV_per_atom": 0.3, "mean_states_per_eV_per_atom_in_ranges_from_the_fermi_level": {"−1.5 to 0 eV": 0.14, "−0.3 to 0 eV": 0.37, "0 to 0.3 eV": 0.26, "0 to 1.5 eV": 0.16}, "shares_at_the_fermi_level_percent": {"Tc 4d": 52, "O 2p": 43, "Sr 4d": 3, "the rest": 2}, "states_at_the_fermi_level_per_eV_per_atom_of_its_element": {"Sr 4d": 0.043, "Ga 4s": 0.001, "Ga 4p": 0.015, "Tc 4d": 1.57, "O 2p": 0.22}}, "ground_state": {"method": "r²SCAN", "program": "our DFT code", "energy_above_hull_meV_per_atom": 10, "magnetic_order": "ferromagnetic"}, "notes_on_the_results": {"notes": ["Within 1.5 eV of the Fermi level the density of states, per eV and atom and averaged over about 0.1 eV, is highest (0.45) at the upper end of that range. Unaveraged, it is under 0.002, as in a gap or a very light band, from about −1.42 to −0.82 eV.", "The remaining notes are on the crystal's structure and ground state.", "The Tc ions lie on a symmetry axis and, by a rough count from the net moment, may have their d level partly filled. Uniform strains that split it led to no clearly lower state, but no run started from a Jahn–Teller distortion that alternates from ion to ion. So r²SCAN could have missed a gap that needs such a distortion, or an order of the orbitals or charges."]}, "run_times": {"this_property": ["Our DFT code, r²SCAN single point with density of states, 2 runs (10 atoms, 8×8×8 k-mesh, 15×15×15 k-mesh for the density of states, spin-polarised): 16 to 26 s each on 16 vCPUs (Intel Xeon).", "Of these, the runs added for the analysis of the shells (methods run: r²SCAN) used 6.9 vCPU-minutes.", "Of these, the runs added for the analysis of the Fermi level (methods run: r²SCAN) used 4.3 vCPU-minutes.", "A calculation may also rest on runs that weren't added for it."]}}